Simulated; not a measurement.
{"formula": "Na4Pa3TaN8", "space_group": "R-3m", "property": "band gap", "method": {"name": "HSE06, without phonons or spin–orbit coupling, but for the values that name the coupling", "program": "dft", "known_error": "In our three tests on gaps that end in an empty f level, HSE06 without spin–orbit coupling lay 0 to 1.1 eV above the measured optical gap."}, "notes": ["Whether the gap is direct is left open, since the calculated cell is nearly 4 copies of a smaller one, whose bands it folds together.", "The change that spin–orbit coupling makes to the gap is from HSE06 made self-consistent with it.", "The remaining notes are on the crystal's structure and ground state.", "Few compounds of Pa have been made, so a missing competing phase is likelier than usual."], "structure": {"cell": {"a": 6.911, "c": 16.937}, "sites": [["Na", "3a", 0, 0, 0], ["Na", "9e", 0.5, 0, 0], ["Pa", "9d", 0.5, 0, 0.5], ["Ta", "3b", 0, 0, 0.5], ["N", "6c", 0, 0, 0.2296], ["N", "18h", 0.1579, 0.8421, 0.5623]], "relaxed_in": "r²SCAN", "starting_structure": "a calculated one from the Alexandria database"}, "values": {"band_gap_eV": 2.76, "gap_type": null, "least_direct_gap_eV": null, "band_gap_with_spin_orbit_eV": 2.34}, "ground_state": {"method": "r²SCAN", "program": "dft", "energy_above_hull_meV_per_atom": 44, "band_gap_eV": 1.81, "band_gap_with_spin_orbit_eV": 1.39, "magnetic_order": "none"}, "run_times": {"this_property": ["HSE06 single point with band energies, 2 runs (16 atoms, bands at 2 k-points): 16 s (16 k-points) and 79 s (50 k-points) on 16 vCPUs.", "HSE06+SOC single point with band energies (16 atoms, 16 k-points, bands at 2 k-points): 2.4 min on 16 vCPUs (Intel Xeon).", "Together these used 64 vCPU-minutes."]}}